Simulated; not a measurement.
{"formula": "Ta4NbRh", "space_group": "Cmmm", "property": "optical response and colour of a metal", "method": {"name": "r²SCAN", "program": "dft", "known_error": "In our tests on 21 metals, its reflectance near 633 nm missed the measured one by 4 percentage points in the median, but by 19 to 28 in copper, TiN and AuAl₂, and in an earlier test by 38 in VN."}, "notes": ["The spectrum is that of independent particles, without local fields or spin–orbit coupling. The free electrons' damping isn't calculated, but taken as 0.1 eV. The transitions between bands are smeared by 0.1 eV, and their lifetimes, which would smooth peaks and dips, are left out.", "A reflectance is a flat surface's at normal incidence, and the colour is that of its mirror reflection in daylight. They and ε are means over polarisations. The film is free-standing and has that mean ε, and the sunlight is AM1.5G. The sphere is far smaller than the wavelength, and a value for a range is a mean over photon energy.", "The lowest plasmon is taken as the first energy at which ε₁ rises through zero with an ε₂ under 2, or under 5 if that zero is sharp. The strongest peak of energy loss can lie far higher. Over 8 eV ε₁ often grazes zero, so the plasmon can be many eV wide, and another zero could have counted. Its energy hasn't been tested against measurement."], "structure": {"cell": {"a": 4.555, "b": 9.889, "c": 4.564}, "sites": [["Ta", "4i", 0, 0.3353, 0], ["Ta", "4j", 0, 0.1622, 0.5], ["Nb", "2a", 0, 0, 0], ["Rh", "2c", 0.5, 0, 0.5]], "relaxed_in": "r²SCAN", "starting_structure": "a calculated one from the Alexandria database"}, "values": {"unscreened_plasma_energy_of_free_electrons_eV": 4.97, "least_unscreened_plasma_energy_over_polarisations_eV": 3.98, "polarisation_of_plasmon_and_onset": "along a", "lowest_plasmon_eV": 14.91, "interband_onset_eV": null, "reflectance_percent": {"450 nm": 62, "550 nm": 64, "633 nm": 64, "650 nm": 64}, "permittivity_at_633_nm": {"ε1": -4.1, "ε2": 34}, "interband_ε2": {"0.5 eV": 75, "0.75 eV": 49, "1 eV": 55, "1.25 eV": 47, "1.5 eV": 43, "2 eV": 33, "3 eV": 19, "5 eV": 12}, "plasmonic_quality_−ε1/ε2_at_633_nm": 0.12, "colour_CIELAB": {"L*": 84, "a*": -1, "b*": 2, "C*": 2}, "sunlight_absorbed_by_an_opaque_piece_percent": 34, "daylight_through_a_10_nm_film_percent": 13, "width_of_hyperbolic_range_eV": 0.0, "absorption_of_a_small_sphere_in_water_um2_per_um3": {"400 to 700 nm": 10, "700 to 1350 nm": 3.2}, "mean_interband_ε2_from_800_to_2500_nm": 51}, "ground_state": {"method": "r²SCAN", "program": "dft", "energy_above_hull_meV_per_atom": 9, "magnetic_order": "none"}, "notes_on_the_results": {"notes": ["The DFT code found the electrons' ground state again for the spectrum, with its own PAW datasets, at the structure that an earlier build had relaxed. The spectrum's ε₁ includes, at each photon energy, the part from the empty bands above those that are summed, and from the atoms' cores where their datasets allow that.", "The free electrons' plasma energy is 4.97 eV (5.5 along a, 4.0 along b and 5.2 along c). The plasmon is given for light polarised along a, where the crystal conducts best. That polarisation's ε₁ first rises through zero at 1.42 eV, but with an ε₂ of 41 that is too damped to count as a plasmon. The lowest zero that is sharp, or has little loss, is the plasmon at 14.91 eV.", "For light polarised along a, the ε₂ of the transitions between bands is already over 1 at 0.3 eV, the lowest energy that is looked at, so no onset is given. A clear window, in which it stays under 1 just above the plasmon, is looked for only where the plasmon lies under 5 eV.", "At 633 nm, by axis, ε is −2.9 + 33i along a, −11 + 35i along b and 1.8 + 35i along c. Depending on the polarisation, it reflects 63% along a, 68% along b and 61% along c, a contrast of 7 points.", "The absorption of a small sphere of it in water has no strong, clear peak between 0.5 and 5 eV, but rises to 41 μm² per μm³ by 5 eV. The sphere's plasmon needs ε₁ near −3.5 and a small ε₂.", "From 4.82 eV to 5.43 eV, ε₁ is negative for one polarisation and positive for another, and that is the widest of several such stretches. But to count as hyperbolic it has to be larger in size than ε₂ in both, and no such range is 0.05 eV wide. Within that stretch it comes nearest at 5.32 eV, where ε is −0.43 + 13i along a, 0.87 + 13i along b and −1.3 + 14i along c."]}, "run_times": {"this_property": ["r²SCAN single point with independent-particle optics (6 atoms, 640 k-points, 62 empty bands, k·p interpolation between 320 of the k-points): 78 s on 16 vCPUs (Intel Xeon)."]}}